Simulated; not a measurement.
{"formula": "Ca2ZnBiN", "space_group": "P4/mmm", "property": "orbital make-up of the electronic states", "method": {"name": "r²SCAN, with Löwdin's projections of the states", "program": "our DFT code", "known_error": "In our tests on 61 crystals, our DFT code and VASP agreed within 0.05 eV on a centre and 1 point on a share nine times in ten, but another choice of orbitals often changes a share by 10 to 60% of itself, and typically moves a centre by 0.1 eV, or by 0.3 for an early metal's d and 0.7 for a metal's p."}, "notes": ["Our DFT code projects the states on free atoms' orbitals, made orthogonal by Löwdin's method, and our own script averages over energy, so counts and shares are approximate.", "A shell's centre is the mean energy of the middle 80% of its filled states, over all its element's atoms, and its marks are the means around their 10% and 90% points. Its count includes its share of the bonds, so a formally empty shell has one too.", "What a shell has below the lowest energy that is counted, as in the 2s bands of N, O and F, is left out, so its count can be short.", "In our tests against measurement (in arXiv:1505.05245 and arXiv:2007.11150), r²SCAN put the d states of Zn and Cd 1.6 to 3.2 eV too high.", "Energies are from the Fermi level, and states are counted down to −12 eV, or −17 for Zn 3d and Bi 6s. A shell may have gaps between its marks, so its centre is a mean and needn't be a level. Weight in a distant band can pull a mark far out, and the centre too.", "Densities of states are of both spins, and are converged to about 5%, except beside narrow peaks and in dips. Those at the Fermi level are averaged over about 0.1 eV, so beside a steep edge they take in its tail.", "The rest of the states lies in shells that aren't named, such as most elements' outer s, or in no orbital, as between the atoms. Most metals' empty p shells aren't projected on, so their neighbours' counts and shares take in part of that weight.", "The empty d shell of Ca is projected on for the shares, and not for the counts.", "The d shell of Ca is wide enough to take in part of the neighbours' states, so its weight at the Fermi level can be too high.", "These states are calculated without spin–orbit coupling, which would split Bi 6p."], "values": {"filled_shells": {"Zn 3d": {"electrons_per_atom": 9.9, "centre_eV": -7.74, "lower_mark_eV": -7.9, "upper_mark_eV": -7.5}, "Bi 6s": {"electrons_per_atom": 1.8, "centre_eV": -10.77, "lower_mark_eV": -11.1, "upper_mark_eV": -9.4}, "Bi 6p": {"electrons_per_atom": 4.8, "centre_eV": -2.07, "lower_mark_eV": -3.8, "upper_mark_eV": -0.8}, "N 2p": {"electrons_per_atom": 4.8, "centre_eV": -2.94, "lower_mark_eV": -5.8, "upper_mark_eV": -1.5}}, "states_at_the_fermi_level_per_eV_per_atom": 0.11, "mean_states_per_eV_per_atom_in_ranges_from_the_fermi_level": {"−1.5 to 0 eV": 0.33, "−0.3 to 0 eV": 0.14, "0 to 0.3 eV": 0.067, "0 to 1.5 eV": 0.16}, "shares_at_the_fermi_level_percent": {"Bi 6p": 48, "Ca 3d": 25, "N 2p": 4, "Zn 3d": 1, "the rest": 22}, "states_at_the_fermi_level_per_eV_per_atom_of_its_element": {"Ca 3d": 0.067, "Zn 3d": 0.003, "Bi 6s": 0.003, "Bi 6p": 0.25, "N 2p": 0.021}}, "structure": {"cell": {"a": 5.033, "c": 4.065}, "sites": [["Ca", "2e", 0, 0.5, 0.5], ["Zn", "1a", 0, 0, 0], ["Bi", "1c", 0.5, 0.5, 0], ["N", "1b", 0, 0, 0.5]], "relaxed_in": "r²SCAN", "starting_structure": "a calculated one from the Alexandria database"}, "ground_state": {"method": "r²SCAN", "program": "our DFT code", "energy_above_hull_meV_per_atom": 59, "magnetic_order": "none"}, "notes_on_the_results": {"notes": ["Within 1.5 eV of the Fermi level the density of states, per eV and atom and averaged over about 0.1 eV, is highest (0.80) at −1.45 eV. Within 1.5 eV of the Fermi level it is lowest (0.059) at +0.20 eV."]}, "run_times": {"this_property": ["Our DFT code, r²SCAN single point with density of states, 2 runs (5 atoms, 441 k-points, 2,704-point k-mesh for the density of states): 20 to 29 s each on 4 vCPUs (AMD EPYC).", "Of these, the runs added for the analysis of the shells (methods run: r²SCAN) used 80 vCPU-seconds.", "Of these, the runs added for the analysis of the Fermi level (methods run: r²SCAN) used 1.9 vCPU-minutes.", "A calculation may also rest on runs that weren't added for it."]}}